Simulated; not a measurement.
{"formula": "Ba5Mg4Au4", "space_group": "I4/m", "property": "electric field gradients and quadrupole couplings", "method": {"name": "r²SCAN", "program": "dft", "known_error": "These runs use's own PAW data, which differ from the ground state's."}, "notes": ["The gradients are for atoms at rest. Vzz is the tensor's principal value of largest size. A coupling is the size of eQVzz/h, for the isotope's tabulated quadrupole moment Q (Stone, IAEA, INDC(NDS)-0833, 2021). A site's number counts its element's sites in the structure's order.", "Spin–orbit coupling is left out, which can move the gradients at and beside Au. In our tests it moved some heavy elements' by next to nothing, and Bi's in Bi₂Se₃ by over half."], "caution": "Some of these results are doubtful; see the notes after them.", "structure": {"cell": {"a": 12.963, "c": 4.763}, "sites": [["Ba", "2a", 0, 0, 0], ["Ba", "8h", 0.2941, 0.3674, 0], ["Mg", "8h", 0.0997, 0.5674, 0], ["Au", "8h", 0.0507, 0.276, 0]], "relaxed_in": "r²SCAN", "starting_structure": "a calculated one from the Alexandria database"}, "values": {"sites": {"Ba1": {"Vzz_1e21_V_per_m2": 9.55, "asymmetry": 0.0, "isotope": "137Ba", "quadrupole_coupling_size_MHz": 54.5, "highest_NQR_line_MHz": 27.2}, "Ba2": {"Vzz_1e21_V_per_m2": 10.9, "asymmetry": 0.84, "isotope": "137Ba", "quadrupole_coupling_size_MHz": 61.9, "highest_NQR_line_MHz": 34.4}, "Mg": {"Vzz_1e21_V_per_m2": 0.81, "asymmetry": 0.66, "isotope": "25Mg", "quadrupole_coupling_size_MHz": 3.92, "highest_NQR_line_MHz": 1.1}, "Au": {"Vzz_1e21_V_per_m2": 16.3, "asymmetry": 0.43, "Vzz_axis": "at right angles to c", "isotope": "197Au", "quadrupole_coupling_size_MHz": 216, "highest_NQR_line_MHz": 111}}}, "ground_state": {"method": "r²SCAN", "program": "dft", "energy_above_hull_meV_per_atom": 32, "magnetic_order": "none"}, "notes_on_the_results": {"notes": ["By Löwdin's projections in the DFT code, Au's d orbitals hold 9.75 electrons, and dxy + dx²−y² − (dxz + dyz)/2 − dz² is +0.01, with z along the axis of Vzz. These counts move charge from anions to cations, so they compare only between sites with like neighbours, and to about 0.03 electron. A positive imbalance makes Vzz more positive, but uneven p orbitals, which aren't counted, often outweigh it.", "The gradient at Au is less sure than the known error says. Those of linear gold(I) were 11 to 38% too small, and those of square-planar gold(III) up to 1.9 mm/s off, most of all where the measured one is near zero.", "At Ba1, Ba2 and Mg, a coarser mesh of k-points may change the gradient by up to a quarter, or by 0.04 × 10²¹ V/m² where it is small.", "Where the asymmetry is near 1, Vzz's sign and axis say little."]}, "run_times": {"this_property": ["r²SCAN single point with electric field gradients (13 atoms, 648 k-points): 2.8 min on 4 vCPUs (Intel Xeon).", "r²SCAN single point with electric field gradients on a coarser k-mesh as a check (13 atoms, 324 k-points): 64 s on 4 vCPUs (Intel Xeon).", "r²SCAN single point (13 atoms, 324 k-points): 19 s on 16 vCPUs (AMD EPYC).", "Together these used 20 vCPU-minutes."]}}